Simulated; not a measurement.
{"formula": "CoPd4Au", "space_group": "Pmmm", "property": "band gap", "method": {"name": "HSE06, without phonons or spin–orbit coupling", "program": "dft", "known_error": "In our tests HSE06 closed several narrow gaps, of up to 0.3 eV, and an optical one of 0.75 eV. A zero can also be false where the real crystal has a lower symmetry."}, "notes": ["The remaining notes are on the crystal's structure and ground state.", "r²SCAN puts the magnetic metals Cr, Fe and Co too low in energy beside many of their compounds, so one that has been made can seem unstable, most of all where that element is among its competing phases.", "r²SCAN can give a metal moments that are too large, or that the real one lacks, and can choose the wrong order."], "structure": {"cell": {"a": 2.764, "b": 3.865, "c": 8.372}, "sites": [["Co", "1a", 0, 0, 0], ["Pd", "2q", 0, 0, 0.3232], ["Pd", "2t", 0.5, 0.5, 0.1554], ["Au", "1h", 0.5, 0.5, 0.5]], "relaxed_in": "r²SCAN", "starting_structure": "a calculated one from the Alexandria database"}, "values": {"band_gap_eV": 0.0}, "ground_state": {"method": "r²SCAN", "program": "dft", "energy_above_hull_meV_per_atom": 30, "band_gap_eV": 0.0, "band_gap_with_spin_orbit_eV": 0.0, "magnetic_order": "ferromagnetic"}, "notes_on_the_results": {"notes": ["Neither spin has a gap at the Fermi level in HSE06."]}, "run_times": {"this_property": ["HSE06 single point with band energies (6 atoms, 216 k-points, bands at 12 k-points, spin-polarised): 46 s on 16 vCPUs (AMD EPYC).", "HSE06 single point (6 atoms, 216 k-points, spin-polarised): 34 s on 16 vCPUs (AMD EPYC).", "Together these used 21 vCPU-minutes."]}}